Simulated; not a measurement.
{"formula": "CsMoO2(NO3)3", "space_group": "C2", "property": "Bader charges", "method": {"name": "r²SCAN, with Bader's analysis of the density", "program": "our DFT code", "known_error": "In our tests on over 100 crystals, our DFT code's and VASP's mean charges of an element differed by 0.01 e in the median, and by about 0.3 e at most, in perchlorates, where our DFT code's match a calculation with all the electrons."}, "notes": ["Sites are numbered by element in the order of the structure's list, and are given only where an element's atoms differ by 0.05 e or more.", "A Bader charge is not an oxidation state: in a salt it's usually smaller, and in an alloy it also counts how the atoms share the space.", "Our own script averages the atoms' charges, and gives any maximum of the density on a bond between two like atoms of a non-metal or metalloid to those atoms.", "The remaining notes are on the crystal's structure and ground state.", "In a wide-gap oxide of Ti, V, Nb, Ta, Mo or W, the gap in r²SCAN is typically 0 to 15% below the measured edge of absorption, by our tests."], "structure": {"cell": {"a": 13.052, "b": 8.397, "c": 10.012, "beta": 114.56}, "sites": [["Cs", "2a", 0, 0, 0], ["Cs", "2b", 0, 0.3918, 0.5], ["Mo", "4c", 0.1951, 0.8877, 0.7113], ["N", "4c", 0.1243, 0.5866, 0.2161], ["N", "4c", 0.1535, 0.0261, 0.4169], ["N", "4c", 0.1765, 0.3521, 0.958], ["O", "4c", 0.0386, 0.6616, 0.1844], ["O", "4c", 0.0938, 0.2954, 0.8605], ["O", "4c", 0.0919, 0.9415, 0.7615], ["O", "4c", 0.115, 0.1327, 0.3281], ["O", "4c", 0.1363, 0.0444, 0.5402], ["O", "4c", 0.1458, 0.4621, 0.2998], ["O", "4c", 0.1543, 0.7141, 0.6192], ["O", "4c", 0.1939, 0.2998, 0.0955], ["O", "4c", 0.1997, 0.6189, 0.1718], ["O", "4c", 0.2029, 0.9084, 0.4047], ["O", "4c", 0.2422, 0.4457, 0.9457]], "relaxed_in": "r²SCAN", "starting_structure": "a calculated one from the Materials Project"}, "values": {"mean_charges_e": {"Cs": 0.95, "Mo": 2.73, "N": 0.9, "O": -0.58}, "charges_of_unlike_sites_e": {"O1": -0.45, "O2": -0.45, "O3": -0.77, "O4": -0.46, "O5": -0.68, "O6": -0.61, "O7": -0.8, "O8": -0.68, "O9": -0.56, "O10": -0.47, "O11": -0.45}, "mean_basin_volumes_Å3": {"Cs": 37.2, "Mo": 9.8, "N": 5.9, "O": 16.2}}, "ground_state": {"method": "r²SCAN", "program": "our DFT code", "energy_above_hull_meV_per_atom": 0, "magnetic_order": "none"}, "notes_on_the_results": {"notes": ["The basins leave out 3% of the cell, where the density is under 0.001 electrons per bohr³."]}, "run_times": {"this_property": ["Our DFT code, r²SCAN single point with Bader charges (32 atoms, 72 k-points): 22 s on 16 vCPUs (AMD EPYC)."]}}